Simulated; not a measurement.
{"material": "TaRu on CdTe(001)", "family": "metallic compounds on III–V and II–VI semiconductors", "design": {"semiconductor": "CdTe", "face": "(001)", "contact": "TaRu"}, "name": "TaRu on CdTe(001)", "semiconductor": "CdTe", "semiconductor_face": "(001)", "contact": "TaRu", "contact_structure": "relaxed from COD 1523017", "contact_space_group": "P4/mmm", "spin": "none, so any magnetic order is left out", "terminating_element": null, "segregated_element": null, "method": "Periodic cells of alternating semiconductor and contact, each with two interfaces and its own orientation of the contact, which takes the strain. The learned potential PET-MAD chose each cell's endings and arrangement. Our DFT code then relaxed all but the semiconductor's middle in r²SCAN (PAW, 480 eV). A barrier joins r²SCAN's Fermi level to the bulk's HSE06 band edges through the electrostatic potential in that middle, with spin–orbit coupling in the valence edge. It and the interface energy are means of the cell's two interfaces. The interface energy is against the bulk semiconductor and the strained contact, whose strain energy is the learned potential's, at the chemical potentials given, which are in the middle of any range that is left free, and against the pure element for any added atoms. That with no reservoir has each cell at the potentials that favour it least, of those that the two crystals allow. A relaxation has settled once its forces are under 0.12 eV/Å and the next step promises under 0.03 eV, or once they are under 0.35 eV/Å and two steps have gained under 0.03 eV.", "check_against_measurements": {"summary": "This method failed its comparison with measurements on such contacts. Against 47 published barriers of cleanly laid contacts on III–V crystals, nearly all pure metals and two on an antimony-covered face, it was 0.30 eV off (root mean square), and 0.19 eV too low on average. The difference between two contacts on one crystal was 0.22 eV off, which is worse than the 0.17 eV of predicting none, though the difference between two semiconductors under one metal did beat that. These compounds, the ordered alloys and interface energies are unchecked. So these values are this method's, and aren't known to be a real contact's.", "properties": {}}, "notes": ["every interface is clean and at 0 K; the search lets the outer 3 to 4 Å of each crystal mix, which for a reactive metal can take up most or all of the contact, as that may be only 11 Å thick", "the search is short and can miss the lowest arrangement, and the barriers have no image lowering or band bending", "the k-mesh is shifted to leave out the zone's centre, so states at a band's very edge aren't sampled; a negative barrier means that the Fermi level lies in the band, and its size is rough", "VASP supplied the band edges' small steps from the k-mesh to the true extrema, and the spin–orbit shift", "the comparison with measurements above has no II–VI crystal; in a separate one, electron barriers on ZnS, ZnTe and CdTe were nearly 0.4 eV too low"], "caution": "Some of these results are doubtful; see the notes after them.", "electron_barrier_eV": 0.47, "hole_barrier_eV": 0.77, "hse06_band_gap_eV": 1.24, "interface_energy_J_per_m2": 0.65, "interface_energy_with_no_reservoir_J_per_m2": 1.15, "values_are": "means over the cells", "cells_without_a_result": 0, "barrier_standard_error_eV": 0.1, "barrier_standard_error_is": "from the difference between a cell's two interfaces", "chemical_potentials_against_the_elements_eV": {"Cd": -0.57, "Te": -0.57, "Ta": -0.35, "Ru": -0.35}, "cells": [{"contact_face": "(101)", "contact_strains_percent": [1.8, 1.5], "area_angstrom2": 86.1, "formula": "Cd27Ru36Ta36Te34", "electron_barrier_eV": 0.48, "hole_barrier_eV": 0.76, "interface_energy_J_per_m2": 0.53, "rough_electron_barriers_at_the_semiconductors_upper_and_lower_faces_from_the_field_in_its_middle_eV": [0.3, 0.65], "depth_of_the_deepest_atom_whose_bonding_differs_from_the_bulks_angstrom": 3.4, "k_mesh": [4, 4, 1], "largest_force_eV_per_angstrom": 0.017, "relaxation_settled": true, "thickest_mixed_layer_angstrom": 0.0, "contact_atoms": 72, "contact_atoms_over_3.6_angstrom_from_the_semiconductors": 48, "structure_from_the_learned_potential": {"lattice_angstrom": [[9.278, 0.0, 0.0], [0.0, 9.278, 0.0], [3.575, -0.798, 38.368]], "species": ["Ta", "Ta", "Ta", "Ta", "Ta", "Ru", "Ta", "Ru", "Ru", "Ru", "Ru", "Ru", "Ru", "Ru", "Ru", "Ru", "Ru", "Ru", "Ta", "Ta", "Ta", "Ta", "Ta", "Ta", "Te", "Te", "Te", "Te", "Te", "Cd", "Cd", "Cd", "Te", "Te", "Te", "Te", "Cd", "Cd", "Cd", "Cd", "Te", "Te", "Te", "Te", "Cd", "Cd", "Cd", "Cd", "Te", "Te", "Te", "Te", "Cd", "Cd", "Cd", "Cd", "Te", "Te", "Te", "Te", "Cd", "Cd", "Cd", "Cd", "Te", "Te", "Te", "Te", "Cd", "Cd", "Cd", "Cd", "Te", "Te", "Te", "Te", "Cd", "Cd", "Cd", "Cd", "Te", "Te", "Te", "Te", "Te", "Ta", "Ta", "Ta", "Ta", "Ta", "Ta", "Ru", "Ru", "Ru", "Ru", "Ru", "Ru", "Ru", "Ru", "Ru", "Ru", "Ru", "Ru", "Ta", "Ta", "Ta", "Ta", "Ta", "Ta", "Ta", "Ta", "Ta", "Ta", "Ta", "Ta", "Ru", "Ru", "Ru", "Ru", "Ru", "Ru", "Ta", "Ta", "Ta", "Ta", "Ta", "Ta", "Ru", "Ru", "Ru", "Ru", "Ru", "Ru"], "cartesian_positions_angstrom": [[8.079, 9.292, -15.792], [3.456, 9.278, -15.778], [3.461, 3.123, -15.766], [8.097, 6.189, -15.784], [8.083, 3.104, -15.767], [1.12, 1.561, -15.868], [3.476, 6.197, -15.717], [1.176, 7.725, -15.805], [5.803, 7.731, -15.806], [5.744, 1.566, -15.818], [5.799, 4.664, -15.779], [1.165, 4.657, -15.782], [3.287, 1.564, -13.847], [8.262, 7.722, -13.819], [8.084, 1.564, -13.81], [8.239, 4.671, -13.782], [3.612, 7.753, -13.757], [3.578, 4.653, -13.751], [1.106, 9.298, -13.491], [1.115, 3.076, -13.456], [5.77, 9.297, -13.413], [5.781, 3.078, -13.385], [5.812, 6.224, -13.332], [1.132, 6.195, -13.332], [4.526, 1.517, -11.482], [7.072, 8.004, -11.397], [2.193, 7.965, -11.364], [6.96, 4.491, -11.32], [2.19, 4.424, -11.278], [9.324, 1.396, -11.089], [9.221, 4.739, -9.19], [4.546, 4.68, -8.965], [9.257, 2.122, -8.312], [4.647, 7.27, -8.281], [0.008, 7.244, -8.196], [4.653, 2.128, -8.103], [6.943, 2.312, -6.509], [6.935, 6.962, -6.602], [2.33, 2.306, -6.53], [2.349, 6.964, -6.6], [6.959, 4.639, -4.92], [6.959, 9.278, -4.92], [2.32, 4.639, -4.92], [2.32, 9.278, -4.92], [0.0, 0.0, -3.28], [0.0, 4.639, -3.28], [4.639, 0.0, -3.28], [4.639, 4.639, -3.28], [0.0, 2.32, -1.64], [0.0, 6.959, -1.64], [4.639, 2.32, -1.64], [4.639, 6.959, -1.64], [2.32, 6.959, 0.0], [2.32, 2.32, 0.0], [6.959, 6.959, 0.0], [6.959, 2.32, 0.0], [2.32, 9.278, 1.64], [2.32, 4.639, 1.64], [6.959, 9.278, 1.64], [6.959, 4.639, 1.64], [4.639, 4.639, 3.28], [4.639, 0.0, 3.28], [9.278, 4.639, 3.28], [9.278, 0.0, 3.28], [4.639, 6.959, 4.92], [4.639, 2.32, 4.92], [9.278, 6.959, 4.92], [9.278, 2.32, 4.92], [6.959, 2.313, 6.557], [6.986, 6.952, 6.594], [2.34, 2.324, 6.536], [2.347, 6.964, 6.529], [1.972, 4.653, 8.074], [1.969, 9.272, 8.074], [6.952, 4.587, 8.334], [6.945, 0.041, 8.334], [4.368, 4.584, 9.365], [4.362, 9.308, 9.374], [7.552, 3.819, 11.03], [7.546, 0.799, 11.032], [3.751, 6.954, 11.46], [1.185, 4.075, 11.445], [1.18, 0.55, 11.449], [7.973, 6.946, 11.512], [4.501, 2.31, 11.491], [2.307, 2.314, 13.341], [6.794, 2.309, 13.433], [2.316, 8.444, 13.492], [2.324, 5.454, 13.49], [6.867, 5.389, 13.598], [6.862, 8.502, 13.599], [9.069, 0.756, 13.81], [9.071, 3.857, 13.81], [0.107, 6.946, 13.861], [4.6, 3.857, 13.93], [4.596, 0.756, 13.932], [4.739, 6.947, 13.934], [2.217, 3.847, 15.825], [2.213, 0.771, 15.82], [6.916, 0.777, 15.9], [6.914, 3.841, 15.901], [6.944, 6.947, 15.922], [2.293, 6.947, 15.917], [9.23, 2.306, 15.79], [9.245, 8.498, 15.829], [9.245, 5.393, 15.83], [4.567, 2.304, 15.911], [4.579, 5.378, 15.924], [4.577, 8.514, 15.926], [2.3, 8.513, 18.105], [6.954, 8.492, 18.132], [2.311, 2.306, 18.084], [6.965, 2.312, 18.133], [2.293, 5.379, 18.11], [6.948, 5.393, 18.134], [4.616, 6.942, 18.146], [9.254, 6.944, 18.106], [4.656, 0.769, 18.157], [9.271, 0.77, 18.1], [4.637, 3.849, 18.151], [9.264, 3.849, 18.102], [0.036, 8.492, 20.322], [4.667, 8.483, 20.336], [0.045, 2.314, 20.328], [4.67, 2.317, 20.343], [0.02, 5.396, 20.332], [4.664, 5.398, 20.348], [2.337, 6.946, 20.321], [6.986, 6.941, 20.346], [2.349, 0.771, 20.316], [7.011, 0.769, 20.334], [2.344, 3.853, 20.329], [6.991, 3.862, 20.355]]}, "structure_relaxed_in_r2scan": {"lattice_angstrom": [[9.278, 0.0, 0.0], [0.0, 9.278, 0.0], [4.035, -0.782, 38.366]], "species": ["Ta", "Ta", "Ta", "Ta", "Ta", "Ru", "Ta", "Ru", "Ru", "Ru", "Ru", "Ru", "Ru", "Ru", "Ru", "Ru", "Ru", "Ru", "Ta", "Ta", "Ta", "Ta", "Ta", "Ta", "Te", "Te", "Te", "Te", "Te", "Cd", "Cd", "Cd", "Te", "Te", "Te", "Te", "Cd", "Cd", "Cd", "Cd", "Te", "Te", "Te", "Te", "Cd", "Cd", "Cd", "Cd", "Te", "Te", "Te", "Te", "Cd", "Cd", "Cd", "Cd", "Te", "Te", "Te", "Te", "Cd", "Cd", "Cd", "Cd", "Te", "Te", "Te", "Te", "Cd", "Cd", "Cd", "Cd", "Te", "Te", "Te", "Te", "Cd", "Cd", "Cd", "Cd", "Te", "Te", "Te", "Te", "Te", "Ta", "Ta", "Ta", "Ta", "Ta", "Ta", "Ru", "Ru", "Ru", "Ru", "Ru", "Ru", "Ru", "Ru", "Ru", "Ru", "Ru", "Ru", "Ta", "Ta", "Ta", "Ta", "Ta", "Ta", "Ta", "Ta", "Ta", "Ta", "Ta", "Ta", "Ru", "Ru", "Ru", "Ru", "Ru", "Ru", "Ta", "Ta", "Ta", "Ta", "Ta", "Ta", "Ru", "Ru", "Ru", "Ru", "Ru", "Ru"], "cartesian_positions_angstrom": [[7.996, 9.268, -15.743], [3.505, 9.281, -15.845], [3.51, 3.102, -15.834], [8.002, 6.186, -15.699], [7.998, 3.104, -15.733], [1.11, 1.556, -15.787], [3.456, 6.185, -15.78], [1.143, 7.727, -15.742], [5.737, 7.714, -15.836], [5.735, 1.558, -15.849], [5.738, 4.651, -15.814], [1.122, 4.638, -15.724], [3.252, 1.553, -13.853], [8.342, 7.724, -13.731], [8.048, 1.543, -13.738], [8.304, 4.645, -13.706], [3.604, 7.751, -13.788], [3.578, 4.635, -13.778], [1.14, 9.293, -13.522], [1.139, 3.078, -13.499], [5.762, 9.291, -13.482], [5.78, 3.064, -13.444], [5.725, 6.196, -13.411], [1.154, 6.194, -13.338], [4.522, 1.507, -11.55], [6.966, 7.928, -11.452], [2.22, 7.958, -11.386], [6.909, 4.465, -11.355], [2.2, 4.399, -11.292], [9.167, 1.417, -11.11], [9.236, 4.76, -9.22], [4.565, 4.671, -9.038], [9.247, 2.135, -8.322], [4.656, 7.256, -8.261], [0.009, 7.267, -8.208], [4.652, 2.105, -8.14], [6.92, 2.319, -6.523], [6.945, 6.954, -6.608], [2.352, 2.312, -6.545], [2.346, 6.957, -6.613], [6.959, 4.639, -4.92], [6.959, 9.278, -4.92], [2.32, 4.639, -4.92], [2.32, 9.278, -4.92], [0.0, 0.0, -3.28], [0.0, 4.639, -3.28], [4.639, 0.0, -3.28], [4.639, 4.639, -3.28], [0.0, 2.32, -1.64], [0.0, 6.959, -1.64], [4.639, 2.32, -1.64], [4.639, 6.959, -1.64], [2.32, 6.959, 0.0], [2.32, 2.32, 0.0], [6.959, 6.959, 0.0], [6.959, 2.32, 0.0], [2.32, 9.278, 1.64], [2.32, 4.639, 1.64], [6.959, 9.278, 1.64], [6.959, 4.639, 1.64], [4.639, 4.639, 3.28], [4.639, 0.0, 3.28], [9.278, 4.639, 3.28], [9.278, 0.0, 3.28], [4.639, 6.959, 4.92], [4.639, 2.32, 4.92], [9.278, 6.959, 4.92], [9.278, 2.32, 4.92], [6.944, 2.317, 6.564], [6.975, 6.955, 6.594], [2.347, 2.319, 6.544], [2.349, 6.957, 6.538], [1.946, 4.643, 8.074], [1.946, 9.273, 8.072], [6.925, 4.582, 8.347], [6.925, 0.05, 8.348], [4.333, 4.708, 9.379], [4.332, 9.193, 9.376], [7.445, 3.835, 11.09], [7.445, 0.792, 11.09], [3.702, 6.952, 11.462], [1.089, 4.071, 11.486], [1.088, 0.551, 11.483], [7.669, 6.95, 11.548], [4.476, 2.315, 11.628], [2.208, 2.308, 13.41], [6.678, 2.313, 13.619], [2.249, 8.451, 13.518], [2.247, 5.454, 13.519], [6.6, 5.417, 13.707], [6.602, 8.485, 13.706], [8.805, 0.74, 13.677], [8.804, 3.886, 13.678], [0.03, 6.95, 13.688], [4.482, 3.847, 13.971], [4.484, 0.78, 13.972], [4.541, 6.952, 14.025], [2.02, 3.858, 15.657], [2.019, 0.769, 15.652], [6.792, 0.773, 15.909], [6.789, 3.852, 15.909], [6.788, 6.952, 15.908], [2.071, 6.952, 15.776], [9.152, 2.313, 15.671], [9.16, 8.49, 15.702], [9.162, 5.413, 15.704], [4.33, 2.311, 16.132], [4.324, 5.391, 16.174], [4.333, 8.514, 16.171], [2.408, 8.509, 18.138], [7.121, 8.502, 18.112], [2.416, 2.311, 18.113], [7.12, 2.315, 18.095], [2.4, 5.396, 18.148], [7.117, 5.398, 18.109], [4.974, 6.947, 18.331], [9.207, 6.95, 17.922], [4.965, 0.773, 18.322], [9.23, 0.768, 17.899], [4.955, 3.856, 18.322], [9.23, 3.858, 17.907], [0.555, 8.49, 20.124], [5.044, 8.494, 20.444], [0.567, 2.316, 20.112], [5.048, 2.319, 20.446], [0.543, 5.409, 20.142], [5.043, 5.402, 20.448], [2.857, 6.944, 20.51], [7.362, 6.943, 20.348], [2.866, 0.769, 20.503], [7.377, 0.771, 20.338], [2.857, 3.86, 20.517], [7.366, 3.867, 20.349]]}}, {"contact_face": "(001)", "contact_strains_percent": [1.5, 1.5], "area_angstrom2": 86.1, "formula": "Cd27Ru45Ta36Te34", "electron_barrier_eV": 0.52, "hole_barrier_eV": 0.72, "interface_energy_J_per_m2": 0.65, "rough_electron_barriers_at_the_semiconductors_upper_and_lower_faces_from_the_field_in_its_middle_eV": [0.74, 0.29], "depth_of_the_deepest_atom_whose_bonding_differs_from_the_bulks_angstrom": 3.4, "k_mesh": [4, 4, 1], "largest_force_eV_per_angstrom": 0.045, "relaxation_settled": true, "thickest_mixed_layer_angstrom": 0.0, "contact_atoms": 81, "contact_atoms_over_3.6_angstrom_from_the_semiconductors": 52, "structure_from_the_learned_potential": {"lattice_angstrom": [[9.278, 0.0, 0.0], [0.0, 9.278, 0.0], [-3.089, 2.785, 39.538]], "species": ["Ru", "Ru", "Ru", "Ru", "Ru", "Ru", "Ru", "Ru", "Ru", "Ta", "Ta", "Ta", "Ta", "Ta", "Ta", "Ta", "Ta", "Ta", "Ru", "Ru", "Ru", "Ru", "Ru", "Ru", "Ru", "Ru", "Ru", "Te", "Te", "Te", "Te", "Cd", "Cd", "Te", "Cd", "Cd", "Te", "Te", "Te", "Te", "Cd", "Cd", "Cd", "Cd", "Te", "Te", "Te", "Te", "Cd", "Cd", "Cd", "Cd", "Te", "Te", "Te", "Te", "Cd", "Cd", "Cd", "Cd", "Te", "Te", "Te", "Te", "Cd", "Cd", "Cd", "Cd", "Te", "Te", "Te", "Te", "Cd", "Cd", "Cd", "Cd", "Te", "Te", "Te", "Te", "Cd", "Cd", "Te", "Cd", "Te", "Te", "Te", "Te", "Ru", "Ru", "Ru", "Ru", "Ru", "Ru", "Ru", "Ru", "Ru", "Ta", "Ta", "Ta", "Ta", "Ta", "Ta", "Ta", "Ta", "Ta", "Ru", "Ru", "Ru", "Ru", "Ru", "Ru", "Ru", "Ru", "Ru", "Ta", "Ta", "Ta", "Ta", "Ta", "Ta", "Ta", "Ta", "Ta", "Ru", "Ru", "Ru", "Ru", "Ru", "Ru", "Ru", "Ru", "Ru", "Ta", "Ta", "Ta", "Ta", "Ta", "Ta", "Ta", "Ta", "Ta"], "cartesian_positions_angstrom": [[5.275, 7.026, -16.451], [8.419, 3.931, -16.425], [8.411, 7.029, -16.45], [5.272, 3.931, -16.421], [5.258, 0.835, -16.414], [8.432, 0.834, -16.413], [2.208, 0.842, -16.288], [2.208, 3.91, -16.242], [2.207, 7.038, -16.224], [6.848, 8.574, -14.82], [6.846, 2.358, -14.802], [6.846, 5.475, -14.807], [0.666, 5.488, -14.738], [3.746, 5.483, -14.717], [0.646, 8.574, -14.686], [3.773, 8.573, -14.682], [0.662, 2.366, -14.662], [3.752, 2.368, -14.66], [5.342, 7.028, -13.378], [8.378, 3.926, -13.37], [8.373, 7.016, -13.374], [5.317, 3.926, -13.362], [2.219, 0.772, -13.273], [8.294, 0.826, -13.304], [5.409, 0.841, -13.299], [2.188, 4.023, -13.19], [2.212, 7.021, -13.162], [0.38, 5.473, -11.557], [4.016, 5.509, -11.563], [6.863, 2.581, -11.547], [6.828, 8.382, -11.548], [3.725, 2.321, -11.312], [0.669, 2.158, -11.272], [2.157, 8.73, -10.948], [4.59, 8.877, -9.353], [0.048, 4.91, -8.546], [4.587, 2.251, -8.424], [0.066, 2.236, -8.338], [4.69, 6.444, -8.105], [9.266, 7.508, -8.03], [6.897, 2.308, -6.614], [6.928, 6.976, -6.512], [2.409, 2.302, -6.563], [2.398, 6.978, -6.547], [6.959, 4.639, -4.92], [6.959, 9.278, -4.92], [2.32, 4.639, -4.92], [2.32, 9.278, -4.92], [0.0, 0.0, -3.28], [0.0, 4.639, -3.28], [4.639, 0.0, -3.28], [4.639, 4.639, -3.28], [0.0, 2.32, -1.64], [0.0, 6.959, -1.64], [4.639, 2.32, -1.64], [4.639, 6.959, -1.64], [2.32, 6.959, 0.0], [2.32, 2.32, 0.0], [6.959, 6.959, 0.0], [6.959, 2.32, 0.0], [2.32, 9.278, 1.64], [2.32, 4.639, 1.64], [6.959, 9.278, 1.64], [6.959, 4.639, 1.64], [4.639, 4.639, 3.28], [4.639, 0.0, 3.28], [9.278, 4.639, 3.28], [9.278, 0.0, 3.28], [4.639, 6.959, 4.92], [4.639, 2.32, 4.92], [9.278, 6.959, 4.92], [9.278, 2.32, 4.92], [6.968, 2.293, 6.614], [6.971, 6.965, 6.593], [2.302, 2.301, 6.519], [2.31, 6.915, 6.541], [2.735, 4.584, 8.102], [1.892, -0.009, 8.123], [7.165, -0.014, 8.296], [6.894, 4.678, 8.407], [4.515, 9.198, 8.57], [0.271, 4.915, 9.196], [0.321, 7.121, 11.068], [6.989, 5.299, 11.348], [0.828, 2.087, 11.555], [6.668, 1.978, 11.577], [3.735, 4.964, 11.552], [3.844, 8.537, 11.591], [2.214, 6.77, 13.17], [5.186, 6.734, 13.251], [8.395, 3.517, 13.308], [8.415, 0.622, 13.348], [5.327, 3.618, 13.306], [2.209, 0.547, 13.39], [8.444, 6.74, 13.379], [2.2, 3.603, 13.327], [5.319, 0.54, 13.418], [6.865, 8.26, 14.724], [6.858, 5.172, 14.673], [0.647, 5.163, 14.684], [0.653, 8.281, 14.754], [3.737, 5.187, 14.69], [3.757, 2.084, 14.773], [0.652, 2.072, 14.813], [3.739, 8.265, 14.782], [6.882, 2.072, 14.816], [2.2, 6.707, 16.243], [5.313, 6.707, 16.256], [8.39, 0.51, 16.484], [8.388, 3.656, 16.459], [5.298, 3.648, 16.289], [2.227, 0.532, 16.493], [2.209, 3.643, 16.309], [8.383, 6.693, 16.464], [5.281, 0.53, 16.498], [0.761, 2.147, 18.106], [0.767, 8.189, 18.095], [0.897, 5.178, 18.102], [6.747, 2.146, 18.104], [6.738, 8.188, 18.089], [6.607, 5.171, 18.094], [3.756, 2.289, 18.16], [3.749, 8.048, 18.144], [3.752, 5.178, 18.17], [2.172, 3.627, 20.036], [2.206, 0.53, 19.744], [2.174, 6.716, 20.036], [8.391, 3.656, 19.536], [8.388, 0.525, 19.502], [8.387, 6.689, 19.523], [5.337, 3.627, 20.039], [5.296, 0.529, 19.744], [5.326, 6.716, 20.031], [0.53, 2.028, 21.423], [0.519, 8.299, 21.432], [0.529, 5.176, 21.468], [6.985, 2.027, 21.424], [6.988, 8.299, 21.429], [6.984, 5.179, 21.465], [3.755, 2.046, 21.44], [3.756, 8.291, 21.441], [3.755, 5.163, 21.481]]}, "structure_relaxed_in_r2scan": {"lattice_angstrom": [[9.278, 0.0, 0.0], [0.0, 9.278, 0.0], [-3.079, 2.792, 39.538]], "species": ["Ru", "Ru", "Ru", "Ru", "Ru", "Ru", "Ru", "Ru", "Ru", "Ta", "Ta", "Ta", "Ta", "Ta", "Ta", "Ta", "Ta", "Ta", "Ru", "Ru", "Ru", "Ru", "Ru", "Ru", "Ru", "Ru", "Ru", "Te", "Te", "Te", "Te", "Cd", "Cd", "Te", "Cd", "Cd", "Te", "Te", "Te", "Te", "Cd", "Cd", "Cd", "Cd", "Te", "Te", "Te", "Te", "Cd", "Cd", "Cd", "Cd", "Te", "Te", "Te", "Te", "Cd", "Cd", "Cd", "Cd", "Te", "Te", "Te", "Te", "Cd", "Cd", "Cd", "Cd", "Te", "Te", "Te", "Te", "Cd", "Cd", "Cd", "Cd", "Te", "Te", "Te", "Te", "Cd", "Cd", "Te", "Cd", "Te", "Te", "Te", "Te", "Ru", "Ru", "Ru", "Ru", "Ru", "Ru", "Ru", "Ru", "Ru", "Ta", "Ta", "Ta", "Ta", "Ta", "Ta", "Ta", "Ta", "Ta", "Ru", "Ru", "Ru", "Ru", "Ru", "Ru", "Ru", "Ru", "Ru", "Ta", "Ta", "Ta", "Ta", "Ta", "Ta", "Ta", "Ta", "Ta", "Ru", "Ru", "Ru", "Ru", "Ru", "Ru", "Ru", "Ru", "Ru", "Ta", "Ta", "Ta", "Ta", "Ta", "Ta", "Ta", "Ta", "Ta"], "cartesian_positions_angstrom": [[5.286, 7.025, -16.508], [8.41, 3.93, -16.427], [8.398, 7.029, -16.51], [5.275, 3.932, -16.426], [5.27, 0.841, -16.425], [8.414, 0.839, -16.426], [2.202, 0.846, -16.251], [2.205, 3.912, -16.235], [2.205, 7.037, -16.221], [6.844, 8.585, -14.878], [6.843, 2.361, -14.842], [6.841, 5.481, -14.875], [0.671, 5.497, -14.784], [3.73, 5.491, -14.769], [0.645, 8.578, -14.752], [3.766, 8.578, -14.752], [0.666, 2.366, -14.683], [3.744, 2.369, -14.688], [5.329, 7.038, -13.422], [8.374, 3.929, -13.378], [8.362, 7.03, -13.42], [5.315, 3.934, -13.376], [2.223, 0.744, -13.249], [8.263, 0.842, -13.301], [5.42, 0.854, -13.299], [2.184, 4.048, -13.15], [2.21, 6.985, -13.093], [0.4, 5.476, -11.599], [4.007, 5.511, -11.589], [6.845, 2.548, -11.583], [6.828, 8.396, -11.582], [3.721, 2.268, -11.38], [0.669, 2.13, -11.348], [2.135, 8.662, -10.94], [4.507, 8.895, -9.331], [0.075, 4.882, -8.535], [4.577, 2.281, -8.436], [0.048, 2.201, -8.378], [4.712, 6.471, -8.085], [9.263, 7.483, -8.038], [6.889, 2.307, -6.626], [6.947, 6.976, -6.502], [2.385, 2.3, -6.59], [2.395, 6.977, -6.553], [6.959, 4.639, -4.92], [6.959, 9.278, -4.92], [2.32, 4.639, -4.92], [2.32, 9.278, -4.92], [0.0, 0.0, -3.28], [0.0, 4.639, -3.28], [4.639, 0.0, -3.28], [4.639, 4.639, -3.28], [0.0, 2.32, -1.64], [0.0, 6.959, -1.64], [4.639, 2.32, -1.64], [4.639, 6.959, -1.64], [2.32, 6.959, 0.0], [2.32, 2.32, 0.0], [6.959, 6.959, 0.0], [6.959, 2.32, 0.0], [2.32, 9.278, 1.64], [2.32, 4.639, 1.64], [6.959, 9.278, 1.64], [6.959, 4.639, 1.64], [4.639, 4.639, 3.28], [4.639, 0.0, 3.28], [9.278, 4.639, 3.28], [9.278, 0.0, 3.28], [4.639, 6.959, 4.92], [4.639, 2.32, 4.92], [9.278, 6.959, 4.92], [9.278, 2.32, 4.92], [6.969, 2.283, 6.632], [6.97, 6.946, 6.608], [2.296, 2.295, 6.526], [2.308, 6.921, 6.551], [2.703, 4.581, 8.097], [1.911, -0.006, 8.137], [7.198, -0.034, 8.288], [6.887, 4.668, 8.429], [4.542, 9.165, 8.573], [0.259, 4.995, 9.207], [0.364, 7.175, 11.103], [7.015, 5.315, 11.415], [0.838, 2.07, 11.582], [6.726, 1.966, 11.626], [3.722, 4.978, 11.577], [3.87, 8.534, 11.645], [2.244, 6.806, 13.136], [5.199, 6.744, 13.232], [8.398, 3.483, 13.305], [8.426, 0.622, 13.398], [5.344, 3.61, 13.308], [2.198, 0.555, 13.472], [8.478, 6.762, 13.408], [2.187, 3.592, 13.337], [5.341, 0.54, 13.488], [6.88, 8.251, 14.807], [6.872, 5.174, 14.696], [0.655, 5.161, 14.736], [0.672, 8.279, 14.849], [3.752, 5.2, 14.688], [3.767, 2.092, 14.838], [0.652, 2.071, 14.884], [3.755, 8.265, 14.837], [6.895, 2.077, 14.88], [2.224, 6.702, 16.27], [5.314, 6.706, 16.278], [8.402, 0.52, 16.529], [8.404, 3.669, 16.469], [5.308, 3.658, 16.288], [2.256, 0.534, 16.57], [2.232, 3.651, 16.308], [8.397, 6.687, 16.458], [5.283, 0.533, 16.562], [0.765, 2.168, 18.13], [0.757, 8.182, 18.112], [0.942, 5.183, 18.114], [6.759, 2.164, 18.126], [6.77, 8.185, 18.1], [6.582, 5.18, 18.106], [3.763, 2.345, 18.153], [3.768, 8.024, 18.17], [3.764, 5.175, 18.129], [2.206, 3.647, 20.058], [2.229, 0.539, 19.787], [2.211, 6.718, 20.035], [8.398, 3.674, 19.519], [8.401, 0.536, 19.526], [8.397, 6.687, 19.532], [5.315, 3.644, 20.048], [5.296, 0.537, 19.784], [5.313, 6.718, 20.037], [0.496, 2.073, 21.421], [0.501, 8.284, 21.415], [0.516, 5.181, 21.466], [7.029, 2.074, 21.419], [7.025, 8.283, 21.414], [7.006, 5.176, 21.466], [3.763, 2.074, 21.426], [3.762, 8.28, 21.442], [3.763, 5.184, 21.498]]}}, {"contact_face": "(110)", "contact_strains_percent": [1.5, -3.1], "area_angstrom2": 86.1, "formula": "Cd26Ru42Ta41Te34", "electron_barrier_eV": 0.42, "hole_barrier_eV": 0.83, "interface_energy_J_per_m2": 0.76, "rough_electron_barriers_at_the_semiconductors_upper_and_lower_faces_from_the_field_in_its_middle_eV": [0.34, 0.49], "k_mesh": [4, 2, 1], "largest_force_eV_per_angstrom": 0.111, "relaxation_settled": true, "thickest_mixed_layer_angstrom": 0.0, "contact_atoms": 83, "contact_atoms_over_3.6_angstrom_from_the_semiconductors": 59, "structure_from_the_learned_potential": {"lattice_angstrom": [[4.639, 4.639, 0.0], [-9.278, 9.278, 0.0], [-3.715, 3.397, 40.335]], "species": ["Ru", "Ta", "Ru", "Ta", "Ru", "Ru", "Ta", "Ta", "Ru", "Ta", "Ta", "Ru", "Ru", "Ru", "Ru", "Ru", "Ru", "Ru", "Ta", "Ta", "Ta", "Ta", "Ta", "Te", "Te", "Te", "Te", "Te", "Cd", "Cd", "Cd", "Te", "Te", "Te", "Te", "Cd", "Cd", "Cd", "Cd", "Te", "Te", "Te", "Te", "Cd", "Cd", "Cd", "Cd", "Te", "Te", "Te", "Te", "Cd", "Cd", "Cd", "Cd", "Te", "Te", "Te", "Te", "Cd", "Cd", "Cd", "Cd", "Te", "Te", "Te", "Te", "Cd", "Cd", "Cd", "Cd", "Te", "Te", "Te", "Te", "Cd", "Cd", "Cd", "Te", "Te", "Te", "Te", "Te", "Ta", "Ta", "Ta", "Ta", "Ta", "Ta", "Ru", "Ru", "Ru", "Ru", "Ru", "Ru", "Ta", "Ta", "Ru", "Ta", "Ta", "Ru", "Ru", "Ru", "Ta", "Ta", "Ru", "Ru", "Ru", "Ru", "Ru", "Ru", "Ru", "Ru", "Ta", "Ta", "Ta", "Ta", "Ta", "Ta", "Ru", "Ru", "Ru", "Ru", "Ru", "Ru", "Ta", "Ta", "Ta", "Ta", "Ta", "Ta", "Ru", "Ru", "Ru", "Ru", "Ru", "Ru", "Ta", "Ta", "Ta", "Ta", "Ta", "Ta"], "cartesian_positions_angstrom": [[-1.085, 7.95, -15.78], [-3.05, 3.082, -15.777], [-3.241, 5.766, -15.762], [-5.926, 6.001, -15.705], [-3.992, 11.099, -15.643], [-0.31, 2.55, -15.629], [-3.781, 8.436, -15.546], [-0.587, 5.279, -15.509], [2.152, 5.006, -15.591], [-9.12, 9.159, -15.468], [-6.813, 11.486, -15.438], [-6.501, 8.768, -15.582], [-2.37, 9.492, -13.679], [-4.915, 7.113, -13.688], [0.588, 6.643, -13.664], [-1.937, 4.056, -13.657], [-5.5, 12.508, -13.541], [-8.052, 10.407, -13.471], [-2.207, 6.858, -13.465], [-1.472, 1.523, -13.317], [0.792, 3.912, -13.281], [-5.134, 9.873, -13.188], [-2.907, 12.153, -13.164], [-4.435, 4.604, -12.461], [-0.819, 5.476, -11.508], [2.818, 4.289, -11.234], [-3.188, 10.141, -11.202], [-6.939, 9.307, -11.125], [0.224, 2.296, -10.921], [-0.084, 9.307, -9.431], [-4.636, 13.799, -8.561], [-4.631, 7.195, -8.382], [-0.012, 2.544, -8.13], [-0.038, 6.798, -8.288], [-4.581, 11.195, -8.1], [-2.151, 11.571, -6.573], [2.431, 2.315, -6.494], [-2.535, 2.358, -6.52], [-2.384, 6.968, -6.632], [-6.959, 9.278, -4.92], [2.32, 4.639, -4.92], [-2.32, 4.639, -4.92], [-2.32, 9.278, -4.92], [0.0, 9.278, -3.28], [-4.639, 9.278, -3.28], [4.639, 4.639, -3.28], [0.0, 4.639, -3.28], [-4.639, 6.959, -1.64], [-4.639, 11.598, -1.64], [0.0, 2.32, -1.64], [0.0, 6.959, -1.64], [-2.32, 2.32, 0.0], [-2.32, 6.959, 0.0], [-2.32, 11.598, 0.0], [2.32, 2.32, 0.0], [-2.32, 4.639, 1.64], [-2.32, 9.278, 1.64], [-6.959, 9.278, 1.64], [2.32, 4.639, 1.64], [4.639, 4.639, 3.28], [0.0, 4.639, 3.28], [0.0, 9.278, 3.28], [-4.639, 9.278, 3.28], [0.0, 2.32, 4.92], [0.0, 6.959, 4.92], [-4.639, 6.959, 4.92], [-4.639, 11.598, 4.92], [-2.346, 11.719, 6.587], [2.314, 2.393, 6.554], [2.333, 6.868, 6.506], [-2.326, 6.85, 6.556], [-1.882, 4.54, 8.12], [2.014, 4.662, 8.224], [-6.735, 9.368, 8.215], [-2.499, 9.269, 8.417], [-4.467, 4.487, 8.773], [-0.045, 0.156, 9.012], [-2.818, 9.332, 11.304], [-5.465, 12.139, 11.482], [-6.113, 8.163, 11.51], [-0.08, 2.121, 11.473], [0.598, 6.094, 11.495], [-3.313, 5.374, 11.582], [-5.864, 10.183, 13.472], [0.294, 4.103, 13.442], [2.596, 6.397, 13.435], [-3.508, 12.544, 13.457], [-2.807, 7.212, 13.641], [-0.534, 9.486, 13.619], [2.922, 3.786, 13.882], [0.804, 1.223, 13.887], [-2.332, 4.376, 13.927], [-0.222, 6.897, 13.938], [-3.158, 9.855, 13.969], [-5.465, 7.471, 14.03], [1.832, 2.532, 15.793], [4.18, 4.817, 15.83], [-4.752, 11.442, 15.927], [1.084, 7.924, 15.872], [-1.259, 5.603, 15.874], [-3.987, 5.924, 15.987], [1.432, 5.272, 15.935], [-0.841, 2.845, 15.938], [-4.321, 8.697, 15.926], [-2.062, 11.043, 15.978], [-7.035, 9.058, 15.992], [-1.598, 8.366, 16.067], [-0.046, 6.793, 18.145], [2.97, 3.679, 18.094], [-3.232, 9.84, 18.157], [-2.436, 4.404, 18.131], [0.693, 1.372, 18.107], [-5.46, 7.565, 18.15], [0.272, 4.087, 18.098], [-5.902, 10.272, 18.061], [-2.75, 7.112, 18.126], [2.654, 6.349, 18.149], [-3.569, 12.562, 18.265], [-0.512, 9.52, 18.26], [1.459, 5.249, 20.328], [-4.87, 11.301, 20.286], [-1.657, 8.241, 20.351], [-0.891, 2.903, 20.32], [-6.933, 9.219, 20.283], [-3.885, 6.019, 20.359], [1.778, 2.577, 20.281], [-4.302, 8.668, 20.303], [-1.219, 5.582, 20.351], [4.229, 4.774, 20.356], [-2.071, 11.067, 20.396], [1.058, 7.942, 20.362], [2.897, 3.628, 22.475], [-3.266, 9.715, 22.499], [-0.039, 6.806, 22.593], [0.719, 1.469, 22.494], [-5.357, 7.621, 22.5], [-2.454, 4.407, 22.574], [-5.895, 10.257, 22.502], [-2.718, 7.094, 22.61], [0.235, 4.126, 22.571], [-3.555, 12.56, 22.349], [-0.545, 9.537, 22.46], [2.671, 6.346, 22.508]]}, "structure_relaxed_in_r2scan": {"lattice_angstrom": [[4.639, 4.639, 0.0], [-9.278, 9.278, 0.0], [-3.749, 3.409, 40.365]], "species": ["Ru", "Ta", "Ru", "Ta", "Ru", "Ru", "Ta", "Ta", "Ru", "Ta", "Ta", "Ru", "Ru", "Ru", "Ru", "Ru", "Ru", "Ru", "Ta", "Ta", "Ta", "Ta", "Ta", "Te", "Te", "Te", "Te", "Te", "Cd", "Cd", "Cd", "Te", "Te", "Te", "Te", "Cd", "Cd", "Cd", "Cd", "Te", "Te", "Te", "Te", "Cd", "Cd", "Cd", "Cd", "Te", "Te", "Te", "Te", "Cd", "Cd", "Cd", "Cd", "Te", "Te", "Te", "Te", "Cd", "Cd", "Cd", "Cd", "Te", "Te", "Te", "Te", "Cd", "Cd", "Cd", "Cd", "Te", "Te", "Te", "Te", "Cd", "Cd", "Cd", "Te", "Te", "Te", "Te", "Te", "Ta", "Ta", "Ta", "Ta", "Ta", "Ta", "Ru", "Ru", "Ru", "Ru", "Ru", "Ru", "Ta", "Ta", "Ru", "Ta", "Ta", "Ru", "Ru", "Ru", "Ta", "Ta", "Ru", "Ru", "Ru", "Ru", "Ru", "Ru", "Ru", "Ru", "Ta", "Ta", "Ta", "Ta", "Ta", "Ta", "Ru", "Ru", "Ru", "Ru", "Ru", "Ru", "Ta", "Ta", "Ta", "Ta", "Ta", "Ta", "Ru", "Ru", "Ru", "Ru", "Ru", "Ru", "Ta", "Ta", "Ta", "Ta", "Ta", "Ta"], "cartesian_positions_angstrom": [[-1.073, 7.99, -15.765], [-3.007, 2.989, -15.902], [-3.306, 5.707, -15.746], [-5.98, 6.0, -15.643], [-4.032, 11.077, -15.592], [-0.27, 2.573, -15.653], [-3.843, 8.437, -15.63], [-0.64, 5.263, -15.532], [2.072, 4.903, -15.606], [-9.181, 9.159, -15.493], [-6.787, 11.417, -15.481], [-6.547, 8.778, -15.567], [-2.414, 9.427, -13.665], [-4.961, 7.164, -13.678], [0.574, 6.61, -13.728], [-1.958, 3.971, -13.672], [-5.499, 12.444, -13.536], [-8.109, 10.438, -13.484], [-2.261, 6.829, -13.574], [-1.498, 1.46, -13.366], [0.787, 3.911, -13.32], [-5.164, 9.844, -13.192], [-2.922, 12.171, -13.184], [-4.447, 4.549, -12.541], [-0.902, 5.459, -11.578], [2.791, 4.27, -11.267], [-3.197, 10.163, -11.232], [-7.021, 9.365, -11.175], [0.141, 2.295, -10.95], [-0.078, 9.317, -9.527], [-4.608, 13.793, -8.577], [-4.632, 7.183, -8.382], [-0.031, 2.548, -8.133], [-0.034, 6.826, -8.307], [-4.593, 11.186, -8.096], [-2.16, 11.564, -6.586], [2.417, 2.32, -6.507], [-2.55, 2.358, -6.531], [-2.374, 6.969, -6.651], [-6.959, 9.278, -4.92], [2.32, 4.639, -4.92], [-2.32, 4.639, -4.92], [-2.32, 9.278, -4.92], [0.0, 9.278, -3.28], [-4.639, 9.278, -3.28], [4.639, 4.639, -3.28], [0.0, 4.639, -3.28], [-4.639, 6.959, -1.64], [-4.639, 11.598, -1.64], [0.0, 2.32, -1.64], [0.0, 6.959, -1.64], [-2.32, 2.32, 0.0], [-2.32, 6.959, 0.0], [-2.32, 11.598, 0.0], [2.32, 2.32, 0.0], [-2.32, 4.639, 1.64], [-2.32, 9.278, 1.64], [-6.959, 9.278, 1.64], [2.32, 4.639, 1.64], [4.639, 4.639, 3.28], [0.0, 4.639, 3.28], [0.0, 9.278, 3.28], [-4.639, 9.278, 3.28], [0.0, 2.32, 4.92], [0.0, 6.959, 4.92], [-4.639, 6.959, 4.92], [-4.639, 11.598, 4.92], [-2.352, 11.722, 6.6], [2.315, 2.392, 6.571], [2.332, 6.871, 6.519], [-2.325, 6.826, 6.554], [-1.883, 4.538, 8.128], [2.023, 4.663, 8.235], [-6.747, 9.362, 8.235], [-2.505, 9.263, 8.424], [-4.471, 4.5, 8.793], [-0.049, 0.204, 9.092], [-2.9, 9.375, 11.319], [-5.534, 12.123, 11.561], [-6.197, 8.145, 11.6], [-0.141, 2.092, 11.554], [0.532, 6.091, 11.575], [-3.398, 5.358, 11.636], [-5.941, 10.179, 13.527], [0.235, 4.076, 13.487], [2.536, 6.376, 13.51], [-3.575, 12.515, 13.534], [-2.878, 7.185, 13.697], [-0.583, 9.492, 13.696], [2.822, 3.778, 13.907], [0.792, 1.18, 13.904], [-2.363, 4.336, 13.939], [-0.329, 6.913, 13.965], [-3.176, 9.848, 13.995], [-5.513, 7.401, 14.077], [1.744, 2.54, 15.866], [4.138, 4.781, 15.86], [-4.807, 11.398, 15.94], [0.991, 7.941, 15.91], [-1.264, 5.541, 15.931], [-4.006, 5.954, 16.014], [1.389, 5.259, 15.929], [-0.908, 2.829, 15.927], [-4.418, 8.717, 15.946], [-2.112, 11.027, 16.145], [-7.083, 9.065, 16.0], [-1.72, 8.319, 16.066], [-0.108, 6.791, 18.146], [2.959, 3.698, 18.1], [-3.387, 9.731, 18.182], [-2.506, 4.382, 18.146], [0.586, 1.325, 18.116], [-5.423, 7.649, 18.168], [0.231, 4.057, 18.218], [-6.012, 10.294, 18.13], [-2.805, 7.092, 18.157], [2.561, 6.364, 18.118], [-3.554, 12.471, 18.341], [-0.626, 9.544, 18.377], [1.528, 5.353, 20.338], [-4.958, 11.293, 20.328], [-1.795, 8.123, 20.358], [-1.07, 2.76, 20.339], [-7.008, 9.238, 20.325], [-3.843, 6.083, 20.37], [1.619, 2.658, 20.335], [-4.403, 8.689, 20.354], [-1.156, 5.437, 20.366], [4.195, 4.726, 20.328], [-2.078, 11.005, 20.361], [0.908, 8.012, 20.385], [2.953, 3.716, 22.517], [-3.356, 9.694, 22.521], [-0.122, 6.771, 22.624], [0.556, 1.33, 22.524], [-5.418, 7.642, 22.514], [-2.487, 4.414, 22.606], [-5.988, 10.287, 22.556], [-2.799, 7.084, 22.591], [0.228, 4.065, 22.505], [-3.55, 12.472, 22.288], [-0.611, 9.539, 22.362], [2.542, 6.382, 22.574]]}}], "notes_on_the_results": {"notes": ["in cells 1, 2 and 3 the two interfaces together are rich in the semiconductor's anions, as the search could choose among a face's endings and add atoms; a real contact with fewer to draw on could have another barrier", "the search could add or remove atoms at the chemical potentials given, as if from a reservoir, and the interface energy includes what that gained; had the two crystals been their only source, with pure elements left over, the same cells would give 1.15 J/m², or less if those elements reacted in turn", "the learned potential has this contact's own cell up to 4% from r²SCAN's, so its choice of cells, and the strain energy that the interface energy rests on, are less sure", "the calculated gap is 0.2 to 0.4 eV narrower than the measured one"]}, "run_times": ["structure search with the learned potential PET-MAD, 4 runs (71 to 143 atoms): 509 to 774 s each on 16 vCPUs (AMD EPYC, Intel Xeon).", "r²SCAN relaxation in our DFT code, 3 runs (133 to 143 atoms): 463 to 1,559 s each on 16 vCPUs (AMD EPYC, Intel Xeon).", "r²SCAN single point in our DFT code (133 atoms): 1,121 s on 60 vCPUs (Intel Xeon).", "r²SCAN single point in our DFT code (142 atoms): 510 s on 60 vCPUs (Intel Xeon).", "r²SCAN single point in our DFT code (143 atoms): 215 s on 16 vCPUs (AMD EPYC)."]}